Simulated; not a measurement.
{"formula": "MgZnO2", "space_group": "P3m1", "property": "Pockels effect", "method": {"name": "r²SCAN perturbation theory for χ⁽²⁾, the Raman tensors, the Born charges and the vibrations at Γ, in a clamped cell at 0 K and at low optical frequency", "program": "The DFT code, with our own scripts for combining those by Veithen, Gonze and Ghosez's formula", "known_error": "In our tests on ten bulk crystals with gaps over 1.5 eV in r²SCAN, a main entry was typically 16% from the measured one and 0.6 to 1.3 times it, but three or four times off against films of AlN and GaN, and other entries were rougher."}, "notes": ["r is in Voigt's notation, with x along a and z along c. Symmetry gives the entries that aren't listed, and all change sign in the inverted crystal.", "Each largest value is over all polarisations of the light and directions of the field. The field's sense, which isn't given, is the one that makes r positive, and its parts' signs follow that.", "A field E changes the refractive index n by −n³rE/2.", "r²SCAN can make the gap of an oxide of Zn far too narrow and the electrons' response too large, as in our tests it made ZnO's d₃₃ three times what Zu et al. (arXiv:2304.14532) measured.", "The remaining notes are on the crystal's structure and ground state.", "The gap of an oxide of Zn, Cd, In or tetravalent Sn in r²SCAN is often half the real one."], "caution": "The crystal's structure or ground state is in some doubt; see the notes after the results.", "structure": {"cell": {"a": 3.092, "c": 5.162}, "sites": [["Mg", "1a", 0, 0, 0], ["Zn", "1b", "1/3", "2/3", 0.4734], ["O", "1b", "1/3", "2/3", 0.834], ["O", "1c", "2/3", "1/3", 0.2823]], "relaxed_in": "r²SCAN", "starting_structure": "a calculated one from the Alexandria database"}, "values": {"largest_r_pm_per_V": 1.78, "largest_n3r_pm_per_V": 12.5, "largest_n3r_over_the_permittivity_along_the_field_pm_per_V": 1.19, "of_the_largest_r": {"light_polarised": "at θ = 59° from z and φ = 30° from x", "field": "at θ = 50° from z and φ = 30° from x", "electrons_part_pm_per_V": 0.71, "ions_part_pm_per_V": 1.08, "clamped_permittivity_along_the_field": 10.8, "vibrations_that_give_most": [{"frequency_cm-1": 365, "part_pm_per_V": 0.86, "kinetic_energy": "62% on O and 37% on Mg"}, {"frequency_cm-1": 292, "part_pm_per_V": 0.27, "kinetic_energy": "85% on O and 12% on Zn"}, {"frequency_cm-1": 652, "part_pm_per_V": -0.22, "kinetic_energy": "94% on O"}]}, "of_the_largest_n3r_over_the_permittivity": {"light_polarised": "at θ = 63° from z and φ = 30° from x", "field": "at θ = 35° from z and φ = 30° from x", "refractive_index": 1.913, "r_pm_per_V": 1.74, "electrons_part_pm_per_V": 0.64, "ions_part_pm_per_V": 1.11, "clamped_permittivity_along_the_field": 10.2, "vibrations_that_give_most": [{"frequency_cm-1": 365, "part_pm_per_V": 1.05, "kinetic_energy": "62% on O and 37% on Mg"}, {"frequency_cm-1": 652, "part_pm_per_V": -0.24, "kinetic_energy": "94% on O"}]}, "r_pm_per_V": {"r13": -1.47, "r51": -1.27, "r22": 0.32, "r33": -0.28}, "electrons_parts_pm_per_V": {"r13": -0.45, "r51": -0.43, "r22": 0.6, "r33": 0.75}, "ions_parts_pm_per_V": {"r13": -1.02, "r51": -0.84, "r22": -0.27, "r33": -1.03}, "refractive_indices_for_light_polarised": {"across c": 1.905, "along c": 1.941}}, "ground_state": {"method": "r²SCAN", "program": "dft", "energy_above_hull_meV_per_atom": 89, "magnetic_order": "none"}, "notes_on_the_results": {"notes": ["The electrons' response keeps r²SCAN's own gap, which is about 2.5 eV on its k-mesh, though a mesh can miss the band edges. The cell is clamped, as above its acoustic resonances, so the part that a piezoelectric strain adds is left out.", "The product n³r is largest for about the same light and field as r.", "The remaining notes are on the crystal's structure and ground state.", "Another structure of this formula, one from the Materials Project in space group R-3m, lies 39 meV per atom below the crystal."]}, "run_times": {"this_property": ["r²SCAN DFPT Raman tensors and χ⁽²⁾ with their ground state (4 atoms, 320 k-points, 600-point k-mesh for the density and further k-points of its own for the field's response): 22 s on 16 vCPUs (AMD EPYC).", "r²SCAN DFPT Γ-point phonons, permittivity and Born charges with their ground state (4 atoms, 450 k-points, further k-points of its own for the field's response): 20 s on 4 vCPUs (AMD EPYC).", "Together these used 7.2 vCPU-minutes."]}}